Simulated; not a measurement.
{"formula": "Hf2Cu2Be15", "space_group": "R-3m", "property": "relaxed structure and formation energy", "method": {"name": "r²SCAN", "program": "dft", "known_error": "On alloys and other crystals with few anions or none in our tests, it missed measured formation enthalpies by 0.05 eV per atom and volumes by 1.5% on average. Its competing phases and elements may have used any of our builds. Put on one zero, their energies agreed within 0.13 meV per atom in nine of ten, but about one magnetic run in fifty ended in another state."}, "notes": ["A learned potential took the relaxation's first steps, and DFT finished it. No distortion of lower symmetry was looked for, except any that an order of spins or orbitals brings, so the crystal may be unstable against one.", "The values with spin–orbit coupling rest on a further run, with no atom moved. All the others leave it out.", "The hull is built from a list of measured and predicted phases of these elements, in the same method. Most of those were relaxed by a learned potential and then loosely by DFT, which in a few left the potential's cell as it was.", "In our tests the cohesive energies of 22 transition metals missed by 0.4 eV per atom on average, and a compound carries its elements' errors in proportion.", "The states at the Fermi level are averaged over about 0.1 eV.", "A label such as Be1 counts that element's sites, in the structure's order.", "The formation energy is relative to hcp Hf, fcc Cu and hcp Be.", "Our list of phases has no other structure of this formula, so none was compared."], "values": {"formation_energy_eV_per_atom": -0.24, "energy_above_hull_meV_per_atom": 3, "cohesive_energy_eV_per_atom": 4.32, "band_gap_eV": 0.0, "states_at_fermi_level_per_eV_per_atom": 0.21, "unenhanced_sommerfeld_coefficient_mJ_per_K2_per_mol_of_atoms": 0.48, "density_g_per_cm3": 5.62, "volume_Å3_per_atom": 9.63, "magnetic_order": "none", "formation_energy_with_spin_orbit_eV_per_atom": -0.24, "band_gap_with_spin_orbit_eV": 0.0, "states_at_fermi_level_with_spin_orbit_per_eV_per_atom": 0.21, "dimensions_of_bonding": 3, "is_polar": false, "nearest_neighbours_Å": {"Be–Be": 2.16, "Cu–Be": 2.29, "Hf–Cu": 2.65}, "neighbours": {"Hf": "1 Cu at 2.65 Å, 18 Be at 2.71 to 2.94 Å and 1 Hf at 3.46 Å", "Cu": "12 Be (3 at 2.29, 3 at 2.34 and 6 at 2.47 Å), 1 Cu at 2.32 Å and 1 Hf at 2.65 Å", "Be1": "8 Be (4 at 2.16 and 4 at 2.20 Å), 2 Cu at 2.29 Å and 2 Hf at 2.94 Å [icosahedron]", "Be2": "8 Be at 2.16 to 2.37 Å, 2 Cu at 2.47 Å and 2 Hf at 2.71 Å [distorted icosahedron]", "Be3": "8 Be at 2.18 to 2.37 Å, 1 Cu at 2.34 Å and 3 Hf (1 at 2.71, 1 at 2.84 and 1 at 2.88 Å) [distorted icosahedron]"}, "lowest_mixture_of_other_formulas": [{"formula": "Hf2CuBe16", "space_group": "R3m", "share_of_atoms": 0.791, "formation_energy_eV_per_atom": -0.25, "structure_is_from": "Alexandria"}, {"formula": "Hf6Cu8Be15", "space_group": "Fm-3m", "share_of_atoms": 0.106, "formation_energy_eV_per_atom": -0.283, "structure_is_from": "the Materials Project"}, {"formula": "CuBe2", "space_group": "Fd-3m", "share_of_atoms": 0.103, "formation_energy_eV_per_atom": -0.149, "structure_is_from": "the Materials Project"}], "energy_above_that_mixture_meV_per_atom": 3}, "structure": {"cell": {"a": 7.566, "c": 11.067}, "sites": [["Hf", "6c", 0, 0, 0.3439], ["Cu", "6c", 0, 0, 0.1049], ["Be", "9d", 0.5, 0, 0.5], ["Be", "18f", 0.2884, 0, 0], ["Be", "18h", 0.1653, 0.8347, 0.4907]], "relaxed_in": "r²SCAN", "before_relaxation": {"source": "a calculated one from the Open Quantum Materials Database", "space_group": "R-3m", "cell": {"a": 7.582, "c": 11.073}, "sites": [["Hf", "6c", 0, 0, 0.3447], ["Cu", "6c", 0, 0, 0.1056], ["Be", "9d", 0.5, 0, 0.5], ["Be", "18f", 0.2889, 0, 0], ["Be", "18h", 0.165, 0.835, 0.4908]]}}, "notes_on_the_results": {"notes": ["The relaxed crystal is itself among the listed phases, one from OQMD.", "No lower state came from starting with parallel or opposed spins.", "Its electrons could fill whole bands, but these overlap the next by at least 1.04 eV."]}, "run_times": {"relaxation_and_ground_state": ["The learned potential PET-MAD, first guess at the structure, which DFT may not use (19 atoms): 22 s on 4 vCPUs (AMD EPYC).", "r²SCAN single point, 2 runs (19 atoms): 5 s (50 k-points, spin-polarised) and 5 s (6×6×6 k-mesh, light settings) on 4 vCPUs (AMD EPYC).", "r²SCAN single point, 8 runs: from 4 s (19 atoms, 6×6×6 k-mesh, spin-polarised, light settings) to 12 s (38 atoms, 108 k-points, spin-polarised, light settings) on 16 vCPUs (AMD EPYC), summing to 55 s.", "r²SCAN relaxation (19 atoms, 200 k-points, 6 steps): 5 s on 16 vCPUs (AMD EPYC).", "r²SCAN single point with band energies (19 atoms, 7×7×7 k-mesh, bands at 155 k-points): 6 s on 16 vCPUs (AMD EPYC).", "r²SCAN single point with density of states (19 atoms, 108 k-points, 864-point k-mesh for the density of states): 5 s on 16 vCPUs (AMD EPYC).", "r²SCAN+SOC single point with density of states (19 atoms, 108 k-points, 864-point k-mesh for the density of states): 11 s on 16 vCPUs (AMD EPYC).", "Together these used 24 vCPU-minutes."]}}